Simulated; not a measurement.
{"formula": "Fe5Si", "space_group": "P-3m1", "property": "surface energy and work function", "of": {"face": "(0 1 -1 2)", "termination": "Fe5Si, with Fe5Si at 2.01 Å beneath it as cut"}, "method": {"name": "r²SCAN on a slab", "program": "dft", "known_error": "In our r²SCAN tests on four faces of Fe and Ni, work functions were 0.25 to 1.0 eV too low, and Fe's mean surface energy matched measurement; other magnets' are untested."}, "notes": ["The slab was started in the crystal's magnetic order, and no other was tried at the face.", "The surface stress is rough: in our test on one face of a metal, it went from 0.8 to 1.9 N/m with the mesh and the thickness.", "The moments are sizes, for each element's outermost atoms, however deep those lie. Each is within a sphere whose radius is about 0.4 of its atom's shortest bond, so a change in that bond at the face changes the value by that alone.", "The cut breaks 46.9 Fe–Fe (2.43 to 2.90 Å) and 23.4 Fe–Si (2.47 to 2.81 Å) bonds per nm², for the two new faces together.", "The slab is bare and stoichiometric. A learned potential (PET-OMat) chose its cut and starting positions, from which r²SCAN relaxed it. A reconstruction may have been missed, and no other thickness was tried.", "The remaining notes are on the crystal's structure and ground state.", "r²SCAN puts the magnetic metals Cr, Fe and Co too low in energy beside many of their compounds, so one that has been made can seem unstable, most of all where that element is among its competing phases.", "r²SCAN can give a metal moments that are too large, or that the real one lacks, and can choose the wrong order."], "structure": {"cell": {"a": 4.006, "c": 4.949}, "sites": [["Fe", "1a", 0, 0, 0], ["Fe", "2d", "1/3", "2/3", 0.1762], ["Fe", "2d", "1/3", "2/3", 0.6751], ["Si", "1b", 0, 0, 0.5]], "relaxed_in": "r²SCAN", "starting_structure": "a calculated one from the Alexandria database", "slab": {"atoms": 36, "thickness_A": 12.1, "surface_cell": {"a": 4.01, "b": 8.52, "gamma": 90.0}}}, "values": {"surface_energy_J_per_m2": 2.28, "work_function_eV": 4.75, "tensile_surface_stress_averaged_over_directions_N_per_m": 2.1, "outer_atoms_move_out_from_slab_middle_A": {"Fe": {"least": -0.08, "greatest": 0.04}, "Si": -0.04}, "moment_within_spheres_of_topmost_atoms_μB": {"Fe": 2.83}, "their_moment_within_spheres_in_the_crystal_μB": {"Fe": 2.61}}, "ground_state": {"method": "r²SCAN", "program": "dft", "energy_above_hull_meV_per_atom": 1, "magnetic_order": "ferromagnetic"}, "run_times": {"this_property": ["The learned potential PET-OMat, first guess at the structure, which DFT may not use (6 atoms): 7 s on 4 vCPUs (Intel Xeon).", "The learned potential PET-OMat, screening and relaxations of candidate slabs, 3 runs (at most 96 atoms): from 30 s (1 face) to 3.1 min (14 faces) on 16 vCPUs, summing to 4.3 min.", "r²SCAN relaxation in a fixed cell, 2 runs (spin-polarised, cell with vacuum, 5 steps): 5 s (18 atoms, 81 k-points) and 6 s (36 atoms, 45 k-points) on one H100 GPU.", "r²SCAN relaxation in a fixed cell, 3 runs (spin-polarised, cell with vacuum): from 62 s (18 atoms, 72 k-points, 6 steps) to 3.4 min (36 atoms, 54 k-points, 5 steps) on 16 vCPUs (Intel Xeon), summing to 6.2 min.", "r²SCAN single point, 6 runs (spin-polarised): from 55 s (6 atoms, 2,926 k-points) to 6.4 min (36 atoms, 112 k-points, cell with vacuum) on 16 vCPUs (Intel Xeon), summing to 16 min.", "r²SCAN single point, 3 runs (spin-polarised): from 49 s (6 atoms, 14×14×14 k-mesh) to 4.7 min (6 atoms, 3,234 k-points) on 4 vCPUs, summing to 6.4 min.", "Together these used 7.5 vCPU-hours and 11 s of an H100.", "These runs were for 5 cuts of its faces together."]}}